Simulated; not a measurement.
{"formula": "Ti3MnFe4", "space_group": "P4/mmm", "property": "relaxed structure and formation energy", "method": {"name": "r²SCAN", "program": "dft", "known_error": "On magnetic metals in our tests, it missed measured formation enthalpies by 0.08 eV per atom and volumes by 2% on average. Its competing phases and elements may have used any of our builds. Put on one zero, their energies agreed within 0.13 meV per atom in nine of ten, but about one magnetic run in fifty ended in another state."}, "notes": ["A learned potential took the relaxation's first steps, and DFT finished it. No distortion of lower symmetry was looked for, except any that an order of spins or orbitals brings, so the crystal may be unstable against one.", "The hull is built from a list of measured and predicted phases of these elements, in the same method. Most of those were relaxed by a learned potential and then loosely by DFT, which in a few left the potential's cell as it was.", "In our tests the cohesive energies of 22 transition metals missed by 0.4 eV per atom on average, and a compound carries its elements' errors in proportion.", "The states at the Fermi level are averaged over about 0.1 eV.", "A label such as Ti1 counts that element's sites, in the structure's order.", "The formation energy is relative to ω-Ti (lower in r²SCAN than its usual form), antiferromagnetic δ-Mn (lower in r²SCAN than its usual form) and ferromagnetic bcc Fe.", "Our list of phases has no other structure of this formula, so none was compared.", "r²SCAN puts the magnetic metals Cr, Fe and Co too low in energy beside many of their compounds, so one that has been made can seem unstable, most of all where that element is among its competing phases. In our tests, the formation energies of CoSb, Co₂P, Zr₂Co, HfCo₂, FeGe, FeSi and Cr₃Si lay about 0.1 to 0.2 eV per atom above measured ones, but those of Pt's alloys with Cr or Fe (CrPt₃, FePt, FePt₃ and Fe₃Pt) lay about as far below.", "r²SCAN can give a metal moments that are too large, or that the real one lacks, and can choose the wrong order."], "caution": "Some of these results are doubtful; see the notes after them.", "structure": {"cell": {"a": 3.083, "c": 11.391}, "sites": [["Ti", "1a", 0, 0, 0], ["Ti", "2g", 0, 0, 0.2565], ["Mn", "1b", 0, 0, 0.5], ["Fe", "2h", 0.5, 0.5, 0.1292], ["Fe", "2h", 0.5, 0.5, 0.3857]], "relaxed_in": "r²SCAN", "before_relaxation": {"source": "a calculated one from the Alexandria database", "space_group": "P4/mmm", "cell": {"a": 2.943, "c": 11.522}, "sites": [["Ti", "1a", 0, 0, 0], ["Ti", "2g", 0, 0, 0.2576], ["Mn", "1b", 0, 0, 0.5], ["Fe", "2h", 0.5, 0.5, 0.128], ["Fe", "2h", 0.5, 0.5, 0.3842]]}}, "values": {"formation_energy_eV_per_atom": -0.092, "energy_above_hull_meV_per_atom": 108, "cohesive_energy_eV_per_atom": 4.58, "band_gap_eV": 0.0, "states_at_fermi_level_per_eV_per_atom": 0.62, "unenhanced_sommerfeld_coefficient_mJ_per_K2_per_mol_of_atoms": 1.47, "density_g_per_cm3": 6.47, "volume_Å3_per_atom": 13.53, "magnetic_order": "ferrimagnetic", "kind_of_order_is_decided_in_this_method": false, "net_moment_μB_per_formula_unit": 8.14, "dimensions_of_bonding": 3, "is_polar": false, "nearest_neighbours_Å": {"Mn–Fe": 2.54, "Ti–Fe": 2.62}, "neighbours": {"Ti1": "8 Fe at 2.63 Å and 6 Ti (2 at 2.92 and 4 at 3.08 Å)", "Ti2": "8 Fe (4 at 2.62 and 4 at 2.63 Å), 1 Mn at 2.77 Å and 5 Ti (1 at 2.92 and 4 at 3.08 Å)", "Mn": "8 Fe at 2.54 Å and 2 Ti at 2.77 Å", "Fe1": "8 Ti (4 at 2.62 and 4 at 2.63 Å) and 6 Fe (1 at 2.92, 1 at 2.94 and 4 at 3.08 Å)", "Fe2": "4 Mn at 2.54 Å, 2 Fe at 2.60 and 2.92 Å and 4 Ti at 2.63 Å"}, "shortest_distances_of_other_pairs_Å": {"Mn–Mn": 3.08}, "lowest_mixture_of_other_formulas": [{"formula": "TiFe2", "space_group": "Fd-3m", "share_of_atoms": 0.594, "formation_energy_eV_per_atom": -0.218, "structure_is_by_analogy": true}, {"formula": "Ti6MnFe5", "space_group": "Cmmm", "share_of_atoms": 0.25, "formation_energy_eV_per_atom": -0.215, "structure_is_from": "Alexandria"}, {"formula": "TiMn2", "space_group": "Cmcm", "share_of_atoms": 0.156, "formation_energy_eV_per_atom": -0.107, "structure_is_from": "the Materials Project"}], "energy_above_that_mixture_meV_per_atom": 108}, "notes_on_the_results": {"notes": ["The TiFe₂ in the mixture lies 7 meV per atom below a measured form, which is in space group P6_3/mmc (COD 1539904).", "The magnetic order is undecided, since the lowest states are too close to rank with confidence."]}, "run_times": {"relaxation_and_ground_state": ["The learned potential PET-OMat, first guess at the structure, which DFT may not use (8 atoms): 13 s on 4 vCPUs (AMD EPYC).", "r²SCAN single point, 7 runs (8 atoms, spin-polarised): from 57 s (98 k-points) to 10 min (1,152 k-points) on 4 vCPUs (Intel Xeon), summing to 20 min.", "r²SCAN relaxation, 13 runs (spin-polarised): from 13 s (8 atoms, 324 k-points, 8 steps) to 98 s (16 atoms, 196 k-points, 11 steps) on 16 vCPUs (AMD EPYC), summing to 7.9 min.", "r²SCAN single point, 24 runs (spin-polarised): from 14 s (8 atoms, 392 k-points, light settings) to 1.8 min (8 atoms, 1,152 k-points) on 4 vCPUs, summing to 15 min.", "r²SCAN single point, 26 runs (16 atoms, spin-polarised): from 14 s (242 k-points, light settings) to 78 s (256 k-points, light settings) on 16 vCPUs, summing to 12 min.", "r²SCAN relaxation, 2 runs (8 atoms, spin-polarised): 3.2 min (392 k-points, 8 steps) and 7.8 min (1,152 k-points, 5 steps) on 16 vCPUs (AMD EPYC).", "r²SCAN relaxation, with its SCF unconverged (8 atoms, 1,152 k-points, spin-polarised, 1 step): 13 min on 16 vCPUs (Intel Xeon).", "r²SCAN single point with band energies (8 atoms, 768 k-points, bands at 196 k-points, spin-polarised): 13 s on 16 vCPUs (AMD EPYC).", "Together these used 14 vCPU-hours."]}}